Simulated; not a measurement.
{"material": "P6/mmm YB₂(11-20) on R-3m Sb(0001)", "family": "joints between two conductors", "design": {"substrate": "Sb", "film": "YB2", "fit": 1}, "method": "One abrupt interface between two stoichiometric slabs in vacuum, at 0 K, with the film strained to the substrate. Indices are on the axes of each space group's standard setting. Each crystal was relaxed beforehand in r²SCAN+rVV10 in VASP. The learned potential PET-MAD ranked its faces and endings, and with D3 chose the arrangement, and but for magnetic metals and some other magnets set the film's thinning and inner displacements and each slab's far face, which DFT holds as they are. r²SCAN+rVV10 in our DFT code (PAW, 480 eV, dipole correction) relaxed up to 6 Å on each side of the interface, and the same atoms of each slab alone, for up to three pairs of endings. The values are those of the pair with the highest work of separation less the cost of its two cuts, which is the potential's less what the bare slabs gain in DFT.", "check_against_measurements": {"summary": "The works were compared with published values for 30 pairs. The 6 pairs of solid elements, whose values rest on estimated surface energies, were 0.27 J/m² off (root mean square), but the 24 of a metal on a carbide, nitride or boride, mostly measured as liquid drops and then raised by 28% (the median by which the solid metals' calculated surface energies exceed their liquids' measured surface tensions), were 1.3 J/m² too high on average, and their differences hardly beat predicting none (1.15 against 1.26 J/m²). The work functions of 41 faces, nearly all of elements, were 0.31 eV off, and 0.11 eV too low on average. Works between other compounds, and the distance, are unchecked. About a fifth of the library was added after this comparison: most of its magnets, ordered alloys and semimetals, every crystal of over 24 atoms, and those with Pr, Nd or a noble gas.", "properties": {"work of separation": {"bar": "missed, with an error in a change of 1.18 J/m², against a bar of 0.45 and 1.44 for predicting no change", "least_change_taken_as_resolved": "1.45 J/m²"}, "contact potential": {"bar": "missed, with an error in a change of 0.41 eV, against a bar of 0.30 and 0.82 for predicting no change", "least_change_taken_as_resolved": "0.45 eV"}}}, "warnings": ["Nothing tests how far the two crystals would react in time, or whether this interface could be grown. Other faces, endings or oxygen contents can give very different values."], "caution": "Some of these results are doubtful; see the notes after them.", "substrate": {"formula": "Sb", "space_group": "R-3m", "lattice_lengths_A": [4.33, 4.33, 11.337], "face": "(0001)", "cells_in_the_ending": 1, "outer_planes_before_relaxing": "Sb, Sb at 1.5 Å", "bare_work_function_eV": 4.26}, "film": {"formula": "YB2", "space_group": "P6/mmm", "lattice_lengths_A": [3.296, 3.296, 3.86], "face": "(11-20)", "cells_in_the_ending": 1, "outer_planes_before_relaxing": "YB₂, YB₂ at 1.6 Å", "on_the_relaxed_bare_face": "each element's outermost atom lies at a depth of 0.0 Å for Y and 0.4 Å for B", "note": "The lattice lengths are the unstrained crystal's, and the bare levels the strained film's.", "bare_work_function_eV": 3.11}, "fit": "6 cells of YB₂(11-20) on 8 of Sb(0001), with [0001] along [10-10], in 129.9 Å² and 190 atoms; the film is strained by +1.1% and −2.9% in the plane and +0.4% along its normal", "values": {"work_of_separation_J_per_m2": 1.34, "shortest_distance_across_A": 2.23, "contact_potential_eV": -1.15}, "standard_errors": {}, "definitions": {"work_of_separation_J_per_m2": "The energy to part the interface into two relaxed slabs, with the film still strained.", "shortest_distance_across_A": "The shortest distance between an atom of the substrate and one of the film.", "contact_potential_eV": "The film's work function less the substrate's, on the bare faces that join."}, "search": ["the learned potential PET-MAD, with D3's dispersion, relaxed 32 placings, and has a work of separation of 1.51 J/m² for this one", "Sb ends, before relaxing and in one cell of its face, in Sb, Sb at 1.5 Å", "YB₂ ends, before relaxing and in one cell of its face, in YB₂, YB₂ at 1.6 Å"], "other_endings": [], "bonding": "shortest distance across 2.23 Å (B–Sb, the film's atom first); contacts within 1.17 times their covalent radii and 0.7 Å of both atoms' shortest: B–Sb 6.2 per nm² at 2.23–2.50 Å, Y–Sb 8.5 per nm² at 3.03–3.73 Å", "structure": {"cell_A": [[0.0, 7.499, 0.0], [-17.319, 0.0, 0.0], [0.0, 0.0, 38.4]], "symbols": "Sb Sb Sb Sb Sb Sb Sb Sb Sb Sb Sb Sb Sb Sb Sb Sb Sb Sb Sb Sb Sb Sb Sb Sb Sb Sb Sb Sb Sb Sb Sb Sb Sb Sb Sb Sb Sb Sb Sb Sb Sb Sb Sb Sb Sb Sb Sb Sb Sb Sb Sb Sb Sb Sb Sb Sb Sb Sb Sb Sb Sb Sb Sb Sb Y B B Y B B Y B B Y B B Y B B Y B B Y B B Y B B Y B B Y B B Y B B Y B B Y B B Y B B Y B B Y B B Y B B Y B B Y B B Y B B Y B B Y B B Y B B Y B B Y B B Y B B Y B B Y B B Y B B Y B B Y B B Y B B Y B B Y B B Y B B Y B B Y B B Y B B Y B B Y B B Y B B Y B B", "substrate_atoms": 64, "positions_from_the_learned_potential_A": [[-12.99, 0.01, 6.67], [-10.82, 1.25, 8.17], [-12.98, 2.5, 10.49], [-10.82, 3.75, 11.98], [-10.82, 1.25, 14.24], [-12.99, 2.57, 15.86], [-13.04, 7.26, 17.87], [-11.1, 1.31, 19.44], [-15.15, 3.75, 6.67], [-12.99, 5.0, 8.17], [-15.15, 6.25, 10.49], [-12.99, 7.5, 11.98], [-12.99, 5.0, 14.24], [-15.16, 6.28, 15.7], [-15.16, 3.9, 17.88], [-12.57, 5.02, 19.83], [-8.66, 0.01, 6.67], [-6.49, 1.25, 8.17], [-8.65, 2.5, 10.49], [-6.49, 3.75, 11.98], [-6.49, 1.25, 14.24], [-8.71, 2.53, 15.77], [-8.72, 0.03, 17.88], [-6.49, 1.38, 19.8], [-10.82, 3.75, 6.67], [-8.66, 5.0, 8.17], [-10.82, 6.25, 10.49], [-8.66, 7.5, 11.98], [-8.66, 5.0, 14.24], [-10.77, 6.29, 15.81], [-10.66, 3.66, 17.85], [-8.2, 5.15, 19.38], [-4.33, 0.01, 6.67], [-2.16, 1.25, 8.17], [-4.32, 2.5, 10.49], [-2.16, 3.75, 11.98], [-2.16, 1.25, 14.24], [-4.29, 2.53, 15.76], [-4.26, 0.04, 17.88], [-1.9, 1.32, 19.43], [-6.49, 3.75, 6.67], [-4.33, 5.0, 8.17], [-6.49, 6.25, 10.49], [-4.33, 7.5, 11.98], [-4.33, 5.0, 14.24], [-6.5, 6.28, 15.79], [-6.5, 3.54, 17.7], [-4.78, 5.15, 19.36], [-17.32, 0.01, 6.67], [-15.15, 1.25, 8.17], [-17.31, 2.5, 10.49], [-15.15, 3.75, 11.98], [-15.15, 1.25, 14.24], [-17.32, 2.57, 15.86], [-17.27, 7.26, 17.87], [-15.16, 1.35, 19.01], [-2.16, 3.75, 6.67], [-17.32, 5.0, 8.17], [-2.16, 6.25, 10.49], [-0.0, 7.5, 11.98], [-17.32, 5.0, 14.24], [-2.23, 6.29, 15.81], [-2.33, 3.67, 17.85], [-0.42, 5.02, 19.83], [-3.61, 3.47, 31.73], [-5.65, 5.35, 31.3], [-7.34, 5.35, 31.3], [-6.5, 3.47, 29.82], [-8.45, 5.35, 29.93], [-4.54, 5.34, 29.94], [-3.61, 3.47, 28.26], [-5.53, 5.35, 28.18], [-7.46, 5.35, 28.18], [-6.5, 3.47, 26.56], [-8.42, 5.35, 26.56], [-4.58, 5.34, 26.56], [-3.61, 3.48, 24.88], [-5.53, 5.35, 24.92], [-7.46, 5.35, 24.91], [-6.5, 3.49, 23.28], [-8.45, 5.34, 23.15], [-4.54, 5.34, 23.15], [-9.49, 3.44, 21.41], [-5.63, 5.33, 21.73], [-7.36, 5.33, 21.73], [-15.15, 3.47, 31.73], [-17.2, 5.35, 31.3], [-1.57, 5.35, 31.3], [-0.72, 3.47, 29.82], [-2.68, 5.35, 29.93], [-16.08, 5.34, 29.94], [-15.16, 3.47, 28.26], [-17.08, 5.35, 28.18], [-1.69, 5.35, 28.18], [-0.72, 3.47, 26.56], [-2.64, 5.35, 26.56], [-16.12, 5.34, 26.56], [-15.16, 3.46, 24.89], [-17.07, 5.34, 24.96], [-1.69, 5.34, 24.95], [-0.71, 3.47, 23.3], [-2.68, 5.35, 23.18], [-16.07, 5.34, 23.28], [-3.5, 3.44, 21.41], [-17.13, 5.38, 21.96], [-1.54, 5.38, 21.87], [-9.38, 3.47, 31.73], [-11.43, 5.35, 31.3], [-13.11, 5.35, 31.3], [-12.27, 3.47, 29.82], [-14.23, 5.35, 29.93], [-10.31, 5.34, 29.94], [-9.38, 3.47, 28.26], [-11.31, 5.35, 28.18], [-13.23, 5.35, 28.18], [-12.27, 3.47, 26.56], [-14.19, 5.35, 26.56], [-10.35, 5.34, 26.56], [-9.38, 3.48, 24.88], [-11.3, 5.34, 24.95], [-13.24, 5.34, 24.96], [-12.28, 3.47, 23.3], [-14.24, 5.34, 23.28], [-10.31, 5.35, 23.18], [-15.16, 3.5, 21.32], [-11.45, 5.38, 21.87], [-13.18, 5.38, 21.96], [-3.61, 7.22, 31.73], [-5.65, 1.6, 31.3], [-7.34, 1.6, 31.3], [-6.5, 7.22, 29.82], [-8.45, 1.6, 29.93], [-4.54, 1.59, 29.94], [-3.61, 7.22, 28.26], [-5.53, 1.6, 28.18], [-7.46, 1.6, 28.18], [-6.5, 7.22, 26.56], [-8.42, 1.6, 26.56], [-4.58, 1.6, 26.56], [-3.61, 7.22, 24.88], [-5.53, 1.6, 24.94], [-7.46, 1.6, 24.93], [-6.5, 7.21, 23.26], [-8.47, 1.6, 23.21], [-4.52, 1.6, 23.2], [-9.35, 7.24, 21.38], [-5.62, 1.64, 21.89], [-7.37, 1.64, 21.89], [-15.15, 7.22, 31.73], [-17.2, 1.6, 31.3], [-1.57, 1.6, 31.3], [-0.72, 7.22, 29.82], [-2.68, 1.6, 29.93], [-16.08, 1.59, 29.94], [-15.16, 7.22, 28.26], [-17.08, 1.6, 28.18], [-1.69, 1.6, 28.18], [-0.72, 7.22, 26.56], [-2.64, 1.6, 26.56], [-16.12, 1.6, 26.56], [-15.16, 7.23, 24.91], [-17.08, 1.6, 24.96], [-1.69, 1.6, 24.93], [-0.72, 7.22, 23.33], [-2.65, 1.59, 23.2], [-16.07, 1.59, 23.21], [-3.64, 7.24, 21.38], [-17.15, 1.59, 21.91], [-1.5, 1.58, 21.79], [-9.38, 7.22, 31.73], [-11.43, 1.6, 31.3], [-13.11, 1.6, 31.3], [-12.27, 7.22, 29.82], [-14.23, 1.6, 29.93], [-10.31, 1.59, 29.94], [-9.38, 7.22, 28.26], [-11.31, 1.6, 28.18], [-13.23, 1.6, 28.18], [-12.27, 7.22, 26.56], [-14.19, 1.6, 26.56], [-10.35, 1.6, 26.56], [-9.38, 7.22, 24.88], [-11.3, 1.6, 24.93], [-13.24, 1.6, 24.96], [-12.27, 7.23, 23.33], [-14.24, 1.59, 23.21], [-10.34, 1.59, 23.2], [-15.15, 7.19, 21.45], [-11.49, 1.58, 21.79], [-13.16, 1.58, 21.91]], "relaxed_positions_A": [[-12.99, 0.01, 6.67], [-10.82, 1.25, 8.17], [-12.98, 2.5, 10.49], [-10.82, 3.75, 11.98], [-10.82, 1.25, 14.24], [-13.03, 2.52, 15.81], [-13.03, 7.35, 17.99], [-10.97, 1.31, 19.5], [-15.15, 3.75, 6.67], [-12.99, 5.0, 8.17], [-15.15, 6.25, 10.49], [-12.99, 7.5, 11.98], [-12.99, 5.0, 14.24], [-15.15, 6.24, 15.72], [-15.15, 4.07, 18.03], [-12.52, 5.07, 19.96], [-8.66, 0.01, 6.67], [-6.49, 1.25, 8.17], [-8.65, 2.5, 10.49], [-6.49, 3.75, 11.98], [-6.49, 1.25, 14.24], [-8.69, 2.52, 15.75], [-8.67, 0.07, 17.86], [-6.5, 1.29, 19.97], [-10.82, 3.75, 6.67], [-8.66, 5.0, 8.17], [-10.82, 6.25, 10.49], [-8.66, 7.5, 11.98], [-8.66, 5.0, 14.24], [-10.78, 6.29, 15.8], [-10.75, 3.67, 17.79], [-8.56, 5.03, 19.13], [-4.33, 0.01, 6.67], [-2.16, 1.25, 8.17], [-4.32, 2.5, 10.49], [-2.16, 3.75, 11.98], [-2.16, 1.25, 14.24], [-4.3, 2.52, 15.75], [-4.32, 0.07, 17.86], [-2.02, 1.31, 19.5], [-6.49, 3.75, 6.67], [-4.33, 5.0, 8.17], [-6.49, 6.25, 10.49], [-4.33, 7.5, 11.98], [-4.33, 5.0, 14.24], [-6.5, 6.27, 15.79], [-6.49, 3.54, 17.85], [-4.43, 5.03, 19.13], [-17.32, 0.01, 6.67], [-15.15, 1.25, 8.17], [-17.31, 2.5, 10.49], [-15.15, 3.75, 11.98], [-15.15, 1.25, 14.24], [-17.28, 2.52, 15.81], [-17.28, 7.35, 17.99], [-15.15, 1.43, 19.06], [-2.16, 3.75, 6.67], [-17.32, 5.0, 8.17], [-2.16, 6.25, 10.49], [0.0, 7.5, 11.98], [-17.32, 5.0, 14.24], [-2.21, 6.29, 15.8], [-2.24, 3.67, 17.79], [-0.47, 5.08, 19.96], [-3.61, 3.44, 31.88], [-5.66, 5.32, 31.45], [-7.34, 5.32, 31.45], [-6.5, 3.44, 29.97], [-8.45, 5.32, 30.08], [-4.54, 5.31, 30.08], [-3.61, 3.44, 28.4], [-5.53, 5.32, 28.33], [-7.46, 5.32, 28.33], [-6.5, 3.44, 26.71], [-8.42, 5.32, 26.71], [-4.58, 5.32, 26.71], [-3.6, 3.44, 25.02], [-5.54, 5.32, 25.1], [-7.45, 5.32, 25.1], [-6.5, 3.43, 23.47], [-8.45, 5.31, 23.34], [-4.55, 5.31, 23.34], [-9.41, 3.44, 21.57], [-5.69, 5.29, 22.04], [-7.31, 5.29, 22.04], [-15.15, 3.44, 31.88], [-17.2, 5.32, 31.45], [-1.57, 5.32, 31.45], [-0.72, 3.44, 29.97], [-2.68, 5.32, 30.08], [-16.08, 5.31, 30.08], [-15.16, 3.44, 28.4], [-17.08, 5.32, 28.33], [-1.69, 5.32, 28.33], [-0.72, 3.44, 26.71], [-2.64, 5.32, 26.71], [-16.12, 5.32, 26.71], [-15.16, 3.43, 25.02], [-17.07, 5.32, 25.09], [-1.69, 5.32, 25.09], [-0.72, 3.44, 23.44], [-2.66, 5.32, 23.35], [-16.08, 5.32, 23.42], [-3.59, 3.44, 21.57], [-17.11, 5.33, 22.07], [-1.58, 5.32, 21.99], [-9.38, 3.44, 31.88], [-11.43, 5.32, 31.45], [-13.11, 5.32, 31.45], [-12.27, 3.44, 29.97], [-14.23, 5.32, 30.08], [-10.31, 5.31, 30.08], [-9.38, 3.44, 28.4], [-11.31, 5.32, 28.33], [-13.23, 5.32, 28.33], [-12.27, 3.44, 26.71], [-14.19, 5.32, 26.71], [-10.35, 5.32, 26.71], [-9.39, 3.44, 25.02], [-11.31, 5.32, 25.09], [-13.24, 5.32, 25.09], [-12.27, 3.44, 23.44], [-14.23, 5.32, 23.42], [-10.33, 5.32, 23.35], [-15.16, 3.49, 21.45], [-11.41, 5.32, 21.99], [-13.2, 5.33, 22.07], [-3.61, 7.19, 31.88], [-5.66, 1.57, 31.45], [-7.34, 1.57, 31.45], [-6.5, 7.19, 29.97], [-8.45, 1.57, 30.08], [-4.54, 1.56, 30.08], [-3.61, 7.19, 28.4], [-5.53, 1.57, 28.33], [-7.46, 1.57, 28.33], [-6.5, 7.19, 26.71], [-8.42, 1.57, 26.71], [-4.58, 1.57, 26.71], [-3.61, 7.19, 25.02], [-5.52, 1.57, 25.11], [-7.48, 1.57, 25.11], [-6.5, 7.19, 23.47], [-8.46, 1.56, 23.37], [-4.53, 1.56, 23.37], [-9.3, 7.17, 21.52], [-5.6, 1.57, 22.03], [-7.4, 1.57, 22.03], [-15.15, 7.19, 31.88], [-17.2, 1.57, 31.45], [-1.57, 1.57, 31.45], [-0.72, 7.19, 29.97], [-2.68, 1.57, 30.08], [-16.08, 1.56, 30.08], [-15.16, 7.19, 28.4], [-17.08, 1.57, 28.33], [-1.69, 1.57, 28.33], [-0.72, 7.19, 26.71], [-2.64, 1.57, 26.71], [-16.12, 1.57, 26.71], [-15.16, 7.21, 25.02], [-17.09, 1.57, 25.1], [-1.67, 1.57, 25.08], [-0.73, 7.19, 23.45], [-2.67, 1.56, 23.32], [-16.1, 1.57, 23.33], [-3.7, 7.17, 21.52], [-17.19, 1.55, 22.02], [-1.53, 1.56, 21.93], [-9.38, 7.19, 31.88], [-11.43, 1.57, 31.45], [-13.11, 1.57, 31.45], [-12.27, 7.19, 29.97], [-14.23, 1.57, 30.08], [-10.31, 1.56, 30.08], [-9.38, 7.19, 28.4], [-11.31, 1.57, 28.33], [-13.23, 1.57, 28.33], [-12.27, 7.19, 26.71], [-14.19, 1.57, 26.71], [-10.35, 1.57, 26.71], [-9.39, 7.19, 25.02], [-11.32, 1.57, 25.08], [-13.22, 1.57, 25.1], [-12.26, 7.19, 23.45], [-14.22, 1.57, 23.33], [-10.32, 1.56, 23.32], [-15.16, 7.19, 21.54], [-11.46, 1.56, 21.93], [-13.12, 1.55, 22.02]], "largest_force_eV_per_A": 0.044}, "notes_on_the_results": {"warnings": ["Sb has few states at its Fermi level, which its faces, strain or doping can therefore move, and it's calculated without spin–orbit coupling."]}, "run_times": ["structure search with the learned potential PET-MAD and D3 (190 atoms): 316 s on 16 vCPUs (AMD EPYC).", "r²SCAN+rVV10 relaxation of a slab in our DFT code, 3 runs (64 to 190 atoms): 78 to 491 s each on 16 vCPUs (AMD EPYC).", "r²SCAN+rVV10 single point of a slab in our DFT code (190 atoms): 809 s on 60 vCPUs (Intel Xeon).", "r²SCAN+rVV10 single point of a slab in our DFT code, 2 runs (64 to 126 atoms): 225 to 572 s each on 16 vCPUs (AMD EPYC, Intel Xeon)."]}